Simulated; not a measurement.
{"material": "amorphous SiO₂/largely crystalline HfO₂ with an oxide layer of 75% Ge and 25% Zr", "family": "dipole layers between amorphous silica and largely crystalline hafnia", "design": {"dopant": "Zr", "codopant": "Ge", "share": 75}, "added_cations_1e14_per_cm2": {"Ge": 5.44, "Zr": 1.81}, "method": "Learned potentials made this structure. NEP89 quenched the two films, and PET-MAD relaxed them, and then, with every mass set to 25 u, melted the middle of the stack at 5000 K, held it at 3200 K for 4.5 ps, cooled it to 1400 K in 9 ps and then to 100 K, and relaxed it. r²SCAN at 500 eV (PAW, Γ point, dipole correction) then relaxed it for up to 12 steps, towards 0.12 eV/Å. Atoms tagged 0 stayed where the potentials put them, and those tagged 2 moved as one body. The undoped stacks' and crystalline oxides' values were calculated beforehand in the DFT code, with the same PAW files. A threshold shift is the vacuum step of a blank, which is the same stack with a layer of HfO₂, less this stack's.", "check_against_measurements": "This method missed its check: for six elements, differences between mean shifts were 0.32 V off, where 0.25 was allowed and predicting no change gives 0.44. That supports a large change's direction, and not its size. The other quantities are unchecked. No measured shift was compared for Ge. No measured shift was compared for Zr.", "limits": "There is no silicon channel, gate metal or fixed charge, and the layer was put at the interface by hand. The potentials have no explicit long-range electrostatics. PET-MAD's energies favour large dipoles more than r²SCAN's do, so it probably exaggerates differences between layers. The slab's free faces can set its gap. The melt's height is fixed by an assumed volume for each oxide, which the added thickness mostly repeats.", "note": "This is one small glass. Its step scatters from glass to glass by 0.6 to 1.2 V, depending on the layer, so only the mean of many is a prediction. A state's shares are as the DFT code divides it among the atoms, and another division would give other shares.", "zero_of_the_shifts": "The blank only adds HfO₂ to HfO₂, which should shift nothing, yet its vacuum step lies 0.26 ± 0.05 V from that of the stack with no layer, for an unknown cause. So the zero of these shifts is unsure by about that much, and those from the blank were mostly more negative than the measured ones. This layer's mean shift is negative from the blank and positive from the stack with no layer, so the calculation doesn't show which way it moves a threshold.", "threshold_shift_of_all_cells_V": {"mean": -0.076, "standard_error": 0.07, "cells": 124, "mean_from_the_stack_with_no_layer": 0.179}, "r2SCAN": {"vacuum_step_hafnia_less_silica_eV": -2.953, "slab_gap_eV": 0.495, "highest_filled_state_shares": {"O": 0.94, "Si": 0.06, "Hf": 0.0, "Ge": 0.0, "Zr": 0.0}, "lowest_empty_state_shares": {"O": 0.47, "Si": 0.01, "Hf": 0.1, "Ge": 0.18, "Zr": 0.24}, "threshold_shift_V": 1.946, "largest_force_left_eV_per_angstrom": 0.117, "dopants": {"Ge": {"effective_coordination_number": 4.11, "oxygen_bond_angstrom": 1.764, "share_of_its_oxygens_on_Si": 0.38, "share_of_its_oxygens_on_Hf": 0.43}, "Zr": {"effective_coordination_number": 4.93, "oxygen_bond_angstrom": 2.087, "share_of_its_oxygens_on_Si": 0.09, "share_of_its_oxygens_on_Hf": 0.82}}, "Si_O_Si_bridges": 43, "oxygens_on_one_Si": 10, "O_O_bonds": 0}, "structure_from_the_learned_potentials": {"cell_angstrom": [10.5, 10.5, 29.0], "elements": "O Si O Si O O O O O O Si O Si O O O O Si O Si O O O Si O O Si O O O O Si Si Si O O Si O Si O O O O O O O Si Si Si O Si O Si Si O Si O O O O Si O Si Si O O O O O O Si O O Hf O O Hf Hf Hf Hf O Hf O O Hf O Hf Hf Hf Hf O Hf O O O Hf O O Hf Hf O O O O O O O O O O O Hf Hf O O O O O Hf O Hf Hf O Hf Hf O O O Hf O O O O O O O Hf O O O O O O O O Ge Ge O O O Ge O O O O Zr Zr O O Ge Ge O O O O O Ge O", "tags": "011100111010010010100100011001100000111000110001110100000111101111111011211212222112122221111221122112222122121211212221211211122221121111121211111111111111111111111111", "positions_angstrom": [[3.092, 1.121, 7.489], [7.516, 1.197, 11.77], [5.293, 5.901, 9.816], [6.222, 9.145, 10.839], [2.183, 6.984, 5.698], [3.866, 6.94, 7.738], [1.545, 2.277, 9.368], [8.588, 1.35, 12.953], [4.719, 9.65, 10.511], [9.058, 6.115, 8.407], [3.155, 10.017, 10.742], [5.565, 9.463, 7.33], [1.804, 0.98, 8.454], [10.446, 6.512, 10.488], [3.583, 2.873, 5.675], [0.832, 9.074, 6.336], [8.092, 1.521, 10.286], [8.568, 6.41, 6.896], [2.242, 10.282, 9.447], [7.041, 9.083, 7.892], [3.903, 4.361, 7.972], [9.762, 8.664, 9.025], [1.005, 6.893, 8.009], [4.42, 4.039, 6.458], [9.868, 6.897, 6.007], [6.363, 7.681, 11.549], [6.031, 3.629, 11.266], [9.535, 0.22, 5.328], [8.294, 2.97, 7.957], [0.291, 1.572, 11.636], [2.539, 8.632, 11.33], [8.001, 0.454, 5.861], [0.483, 0.132, 6.063], [3.167, 1.306, 5.884], [6.786, 10.088, 5.123], [8.024, 4.979, 6.274], [2.711, 7.008, 11.374], [6.092, 5.021, 12.214], [9.088, 7.284, 14.376], [7.524, 7.674, 7.138], [7.779, 2.079, 5.682], [0.487, 0.898, 7.51], [7.007, 9.001, 9.474], [10.02, 4.975, 12.616], [7.997, 10.326, 7.39], [5.934, 3.531, 6.664], [3.774, 6.914, 6.094], [8.355, 2.967, 9.554], [0.65, 2.781, 10.601], [3.15, 0.909, 11.659], [7.532, 3.424, 6.606], [4.105, 6.658, 12.129], [3.947, 5.738, 8.845], [5.308, 9.598, 5.733], [4.627, 8.132, 5.382], [0.841, 7.464, 6.485], [4.285, 0.281, 5.316], [7.123, 3.878, 10.115], [4.214, 5.509, 14.871], [1.475, 4.581, 15.23], [10.182, 1.507, 13.123], [4.343, 5.45, 5.63], [10.187, 7.155, 9.012], [5.488, 6.349, 11.373], [9.806, 3.488, 10.079], [1.585, 6.518, 12.421], [1.776, 3.622, 11.436], [2.796, 6.157, 9.97], [6.037, 5.678, 16.636], [1.712, 0.873, 5.251], [0.004, 6.436, 12.058], [9.147, 8.614, 15.303], [3.754, 3.089, 21.87], [6.872, 8.392, 18.48], [3.178, 8.15, 18.18], [8.955, 8.336, 23.825], [1.208, 8.387, 17.657], [10.251, 3.084, 23.453], [2.34, 8.337, 22.352], [5.003, 3.085, 23.455], [6.475, 10.085, 22.063], [8.536, 2.742, 16.232], [6.418, 3.215, 15.587], [9.004, 6.584, 21.867], [9.184, 10.119, 19.72], [8.954, 1.338, 23.825], [10.251, 6.584, 23.453], [10.253, 10.084, 23.454], [7.588, 1.335, 22.349], [3.881, 6.99, 16.498], [5.261, 9.849, 18.866], [3.65, 3.283, 19.738], [3.234, 0.404, 17.559], [9.003, 10.084, 21.868], [3.706, 8.338, 23.828], [6.436, 5.045, 18.605], [1.386, 10.057, 18.976], [3.705, 4.841, 23.829], [2.339, 4.838, 22.353], [3.625, 6.502, 19.692], [7.676, 8.499, 20.25], [0.896, 4.835, 23.875], [3.705, 1.338, 23.828], [8.955, 4.836, 23.826], [1.226, 6.587, 22.064], [7.549, 6.747, 14.365], [9.005, 3.085, 21.867], [6.148, 8.334, 23.873], [2.171, 3.028, 18.325], [6.477, 3.084, 22.064], [0.017, 2.766, 14.094], [5.003, 10.084, 23.454], [1.232, 1.279, 17.882], [10.176, 8.322, 19.447], [6.147, 1.334, 23.876], [0.465, 6.526, 17.992], [1.226, 3.085, 22.066], [1.226, 10.087, 22.065], [7.59, 4.835, 22.35], [7.898, 1.304, 20.252], [2.338, 1.336, 22.353], [9.457, 6.444, 19.612], [0.51, 10.172, 16.65], [7.588, 8.335, 22.35], [3.314, 9.96, 19.681], [2.448, 4.866, 20.216], [5.133, 3.168, 18.198], [3.754, 10.086, 21.869], [5.002, 6.584, 23.453], [6.475, 6.584, 22.062], [3.755, 6.588, 21.869], [7.823, 4.818, 20.189], [10.284, 4.524, 19.259], [0.897, 8.335, 23.877], [7.842, 3.406, 18.008], [2.912, 1.382, 20.205], [8.903, 2.997, 19.737], [4.983, 4.831, 19.995], [8.178, 9.809, 18.062], [0.897, 1.334, 23.877], [5.264, 8.604, 16.491], [6.147, 4.834, 23.875], [7.965, 6.616, 18.309], [2.643, 8.198, 20.39], [8.646, 0.883, 15.746], [3.228, 2.669, 11.714], [5.104, 2.56, 16.55], [6.9, 10.22, 11.836], [9.626, 7.56, 12.862], [3.627, 3.236, 13.325], [10.268, 4.562, 14.298], [10.473, 2.914, 16.928], [10.086, 6.197, 15.075], [4.52, 3.34, 10.736], [5.406, 6.936, 18.826], [6.477, 5.176, 14.807], [1.124, 4.628, 17.617], [0.204, 0.172, 13.901], [3.514, 2.929, 15.945], [3.109, 4.128, 14.71], [9.827, 10.197, 15.335], [8.525, 4.22, 14.893], [2.187, 7.741, 15.966], [10.204, 1.45, 19.193], [6.417, 2.346, 12.166], [5.64, 0.906, 16.347], [4.767, 10.15, 17.149], [3.088, 5.574, 17.746]]}, "structure_after_r2SCAN": {"cell_angstrom": [10.5, 10.5, 29.0], "elements": "O Si O Si O O O O O O Si O Si O O O O Si O Si O O O Si O O Si O O O O Si Si Si O O Si O Si O O O O O O O Si Si Si O Si O Si Si O Si O O O O Si O Si Si O O O O O O Si O O Hf O O Hf Hf Hf Hf O Hf O O Hf O Hf Hf Hf Hf O Hf O O O Hf O O Hf Hf O O O O O O O O O O O Hf Hf O O O O O Hf O Hf Hf O Hf Hf O O O Hf O O O O O O O Hf O O O O O O O O Ge Ge O O O Ge O O O O Zr Zr O O Ge Ge O O O O O Ge O", "tags": "011100111010010010100100011001100000111000110001110100000111101111111011211212222112122221111221122112222122121211212221211211122221121111121211111111111111111111111111", "positions_angstrom": [[3.092, 1.121, 7.489], [7.429, 1.092, 11.719], [5.284, 5.862, 9.831], [6.102, 9.049, 10.762], [2.183, 6.984, 5.698], [3.866, 6.94, 7.738], [1.646, 2.234, 9.432], [8.572, 0.875, 12.827], [4.56, 9.234, 10.316], [9.058, 6.115, 8.407], [3.054, 9.768, 10.61], [5.565, 9.463, 7.33], [1.804, 0.98, 8.454], [10.492, 6.111, 10.433], [3.583, 2.873, 5.675], [0.832, 9.074, 6.336], [7.973, 1.446, 10.235], [8.568, 6.41, 6.896], [2.168, 10.182, 9.348], [7.041, 9.083, 7.892], [3.903, 4.361, 7.972], [9.856, 8.548, 9.402], [1.005, 6.893, 8.009], [4.42, 4.039, 6.458], [9.868, 6.897, 6.007], [6.366, 7.637, 11.553], [6.088, 3.581, 11.257], [9.535, 0.22, 5.328], [8.294, 2.97, 7.957], [0.316, 1.269, 11.562], [2.356, 8.469, 11.289], [8.001, 0.454, 5.861], [0.483, 0.132, 6.063], [3.167, 1.306, 5.884], [6.786, 10.088, 5.123], [8.024, 4.979, 6.274], [2.654, 6.87, 11.379], [6.038, 4.957, 12.204], [9.132, 6.661, 14.393], [7.524, 7.674, 7.138], [7.779, 2.079, 5.682], [0.487, 0.898, 7.51], [7.012, 9.006, 9.474], [10.184, 4.463, 12.533], [7.997, 10.326, 7.39], [5.934, 3.531, 6.664], [3.774, 6.914, 6.094], [8.363, 2.889, 9.547], [0.686, 2.59, 10.675], [3.227, 0.629, 11.542], [7.532, 3.424, 6.606], [4.08, 6.638, 12.132], [3.947, 5.738, 8.845], [5.308, 9.598, 5.733], [4.627, 8.132, 5.382], [0.841, 7.464, 6.485], [4.285, 0.281, 5.316], [7.198, 3.87, 10.139], [4.257, 4.896, 14.811], [1.544, 3.918, 15.174], [10.166, 0.984, 12.996], [4.343, 5.45, 5.63], [10.218, 7.081, 9.093], [5.466, 6.318, 11.388], [9.844, 3.258, 10.103], [1.586, 6.262, 12.428], [1.842, 3.315, 11.601], [2.788, 6.036, 9.976], [6.088, 4.91, 16.556], [1.712, 0.873, 5.251], [0.043, 5.995, 11.996], [9.339, 7.973, 15.325], [3.802, 2.294, 21.762], [6.901, 7.606, 18.352], [3.181, 7.411, 18.073], [9.003, 7.54, 23.717], [1.228, 7.647, 17.489], [10.3, 2.289, 23.345], [2.388, 7.541, 22.244], [5.052, 2.289, 23.346], [6.523, 9.289, 21.954], [8.63, 2.097, 16.05], [6.512, 2.514, 15.471], [9.052, 5.788, 21.759], [9.189, 9.34, 19.601], [9.002, 0.542, 23.716], [10.299, 5.788, 23.344], [10.301, 9.288, 23.346], [7.636, 0.539, 22.241], [3.92, 6.295, 16.399], [5.313, 9.09, 18.767], [3.723, 2.489, 19.624], [3.301, -0.342, 17.488], [9.052, 9.288, 21.759], [3.754, 7.542, 23.72], [6.49, 4.262, 18.49], [1.424, 9.261, 18.838], [3.753, 4.046, 23.721], [2.387, 4.042, 22.245], [3.664, 5.714, 19.575], [7.664, 7.746, 20.14], [0.944, 4.04, 23.767], [3.753, 0.542, 23.719], [9.003, 4.041, 23.717], [1.274, 5.791, 21.956], [7.585, 6.163, 14.476], [9.053, 2.29, 21.758], [6.196, 7.538, 23.765], [2.266, 2.281, 18.209], [6.525, 2.289, 21.956], [-0.028, 2.164, 14.096], [5.051, 9.288, 23.346], [1.305, 0.535, 17.821], [10.187, 7.554, 19.374], [6.195, 0.539, 23.767], [0.526, 5.778, 17.92], [1.274, 2.29, 21.957], [1.274, 9.291, 21.957], [7.638, 4.039, 22.241], [7.931, 0.534, 20.141], [2.386, 0.541, 22.245], [9.513, 5.664, 19.505], [0.644, 9.564, 16.475], [7.636, 7.54, 22.242], [3.351, 9.161, 19.553], [2.51, 4.065, 20.111], [5.211, 2.384, 18.089], [3.802, 9.291, 21.761], [5.05, 5.789, 23.345], [6.523, 5.789, 21.954], [3.803, 5.792, 21.761], [7.87, 4.024, 20.091], [10.345, 3.756, 19.188], [0.945, 7.54, 23.769], [7.92, 2.659, 17.876], [2.908, 0.594, 20.08], [8.955, 2.22, 19.605], [5.034, 4.054, 19.886], [8.216, 9.02, 17.937], [0.945, 0.539, 23.769], [5.316, 7.874, 16.413], [6.195, 4.038, 23.767], [8.02, 5.839, 18.212], [2.702, 7.406, 20.289], [8.702, 0.216, 15.648], [3.327, 2.368, 11.625], [5.192, 1.846, 16.408], [6.492, 10.29, 11.73], [9.548, 6.959, 12.861], [3.823, 2.698, 13.273], [10.338, 3.985, 14.204], [10.537, 2.213, 16.875], [10.15, 5.565, 15.048], [4.629, 3.116, 10.706], [5.436, 6.17, 18.724], [6.553, 4.522, 14.696], [1.197, 3.879, 17.542], [0.174, -0.402, 13.699], [3.597, 2.257, 15.846], [3.187, 3.497, 14.654], [9.926, 9.591, 15.19], [8.562, 3.639, 14.766], [2.222, 7.036, 15.846], [10.25, 0.66, 19.111], [6.619, 2.425, 12.276], [5.678, 0.175, 16.206], [4.836, 9.436, 17.053], [3.14, 4.847, 17.644]]}, "run_times": ["melt and quench of 2 cells with the learned potential PET-MAD, 64 runs (168 atoms): 2,061 to 5,232 s each on 4 vCPUs (AMD EPYC, Intel Xeon).", "r²SCAN relaxation, 128 runs (168 atoms): 105 to 713 s each on 16 vCPUs (AMD EPYC, Intel Xeon).", "HSE06 single point, 3 runs (168 atoms): 410 to 518 s each on 16 vCPUs (AMD EPYC)."]}